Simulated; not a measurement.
{"title": "The resistivity that dilute W adds to NiSi", "method": "Plane-wave PAW DFT in our DFT code, at 570 eV with a Fermi–Dirac smearing of 0.1 eV. In a small cell of 64 sites, r²SCAN relaxed each defect from one or more shaken starts with no symmetry, and the lowest end was searched for lower electronic and magnetic states in each functional but LAK, which is run without spin, and only where r²SCAN finds no moment. A moment that gains under 0.01 eV is dropped. That form, and up to two within 0.2 eV of it, were then relaxed with their symmetry held in a large cell of 192 sites at the crystal's own lattice, which chose between them. The resistivity is that of a lone defect in the infinite metal, to all orders in the large cell's self-consistent potential (on 3×3×3 k-points), and is averaged over its equivalent sites and orientations. One at.% is one defect for each 100 of the crystal's atoms. PBEsol, RPBE and LAK take the same structure, scaled to their own volume of the crystal. It's the cold, dilute limit, with no phonons, clusters or Kondo effect, and with no spin–orbit coupling unless that is named.", "our tests": "In our r²SCAN tests on about ten symmetric defects in six good metals, a denser mesh or a smearing of 0.04 eV changed the resistivity by at most 2%, and a cell of half the size by at most 4% (or 5% for one very weak scatterer). On 28 impurities' places, about twice as many fresh starts of the same kinds found nothing lower by more than about 0.01 eV, but other kinds of start often did. The functionals' spread is no bound on the error. Where H, B, C, N, O, F, P, S, Cl or Ar stands for a host atom, it was also searched from farther off that site. That found a lower form or pair at about one site in five, as their records say. Other guests had that search only in a few roomy hosts. About 600 of the searched sites also had a wider search in VASP, which led to a still lower form or pair at about 4% of them, so some of the rest probably have one too.", "lab check": "This method passed its lab check on elemental metals. The main method differed from the measured residual resistivities of 67 solutes and vacancies, in 12 elemental metals, by 30% on average, where our limit for passing is 35%. The 6 vacancies were off by a factor of 1.6 on average (5 too high), and the 12 solutes in cobalt by a factor of 1.6 on average (11 too low). The worst was a magnetic solute, too low by a factor of 4.9 in r²SCAN, but within a quarter in three other functionals. The main method differed from 6 less certain values, among them Ru's only two, by a factor of 2.3 on average. We found no measurement for Rh, Ir or a compound.", "host": {"formula": "NiSi", "structure": "MnP type", "space group": "Pnma (62)", "a, b and c in r²SCAN, Å": [5.112, 3.343, 5.573]}, "defects": [{"defect": "W on the Ni site", "the added resistivity in the dilute limit, in µΩ·cm per at.%, as a mean over directions": {"r²SCAN": 23.7, "PBEsol": 24.5, "RPBE": 24.7, "LAK": 23.5}, "the methods' range, as % of their mean": 5, "that resistivity along each axis, in r²SCAN": {"a": 18.1, "b": 25.6, "c": 27.4}, "that resistivity from the small cell, in r²SCAN": {"relaxed": 24.4, "with the host's atoms left on their sites": 21.2, "relaxed, with spin–orbit coupling": 24.7}, "the relaxed defect, in r²SCAN": {"nearest atoms' distances from it, Å (and those of their sites in the perfect crystal)": ["1 Si at 2.36 (2.21)", "2 Si at 2.45 (2.32)", "2 Si at 2.46 (2.42)", "1 Si at 2.49 (2.48)", "2 Ni at 2.69 (2.58)", "1 Ni at 2.70 (2.63)", "1 Ni at 2.78 (2.75)"], "largest move of a host atom, Å": 0.15, "distance from the site's middle, Å": 0.16, "swelling of the crystal at a fixed number of sites, Å³, from the stress": 8.6, "Bader charge, e": 0.13, "host atoms' median Bader charges, e": {"Ni": -0.53, "Si": 0.52}}, "search": {"starts": 1}}, {"defect": "W on the Si site", "the added resistivity in the dilute limit, in µΩ·cm per at.%, as a mean over directions": {"r²SCAN": 45.2, "PBEsol": 45.4, "RPBE": 45.3, "LAK": 44.5}, "the methods' range, as % of their mean": 2, "that resistivity along each axis, in r²SCAN": {"a": 38.2, "b": 51.0, "c": 46.4}, "that resistivity from the small cell, in r²SCAN": {"relaxed": 42.8, "with the host's atoms left on their sites": 36.9, "relaxed, with spin–orbit coupling": 42.0}, "the relaxed defect, in r²SCAN": {"nearest atoms' distances from it, Å (and those of their sites in the perfect crystal)": ["2 Ni at 2.39 (2.10)", "2 Ni at 2.53 (2.41)", "1 Ni at 2.53 (2.57)", "1 Ni at 2.55 (2.63)", "2 Si at 2.69 (2.70)", "1 Si at 2.87 (2.89)", "1 Si at 2.97 (3.08)"], "largest move of a host atom, Å": 0.29, "distance from the site's middle, Å": 0.34, "swelling of the crystal at a fixed number of sites, Å³, from the stress": 4.4, "Bader charge, e": 0.8, "host atoms' median Bader charges, e": {"Ni": -0.52, "Si": 0.52}}, "search": {"starts": 1}}], "where it sits": {"about": "Each place's energy over the lowest one's, in eV, with any host atom that it replaces returned to the crystal. Vibrations are left out, and this doesn't say how much dissolves. The energies depend on the host's chemical potentials, and are given at the two outer bounds, where one of its own point defects costs nothing. A compound that forms a second phase first can stop an eV or more short of either. A functional is left out if those defects lack it, or if in it they would form by themselves. A place that is lowest at both bounds is lowest at any composition, and otherwise these don't settle it.", "at the bound that is rich in Ni": {"on the Ni site": {"r²SCAN": 0.02, "PBEsol": 0.11, "RPBE": 0.0}, "on the Si site": {"r²SCAN": 0.0, "PBEsol": 0.0, "RPBE": 0.09}}, "at the bound that is rich in Si": {"on the Ni site": {"r²SCAN": 0.0, "PBEsol": 0.0, "RPBE": 0.0}, "on the Si site": {"r²SCAN": 4.19, "PBEsol": 4.02, "RPBE": 3.83}}, "halfway between those": {"on the Ni site": {"r²SCAN": 0.0, "PBEsol": 0.0, "RPBE": 0.0}, "on the Si site": {"r²SCAN": 2.09, "PBEsol": 1.95, "RPBE": 1.96}}}, "series": ["The resistivity of W in place of an atom in conductors for wiring", "The resistivity of foreign atoms on the Ni site of NiSi", "The resistivity of foreign atoms on the Si site of NiSi"], "structures, in r²SCAN": {"crystal": {"primitive vectors, Å": [[0.0, -3.3428, 0.0], [-5.1118, 0.0, 0.0], [0.0, 0.0, -5.5733]], "atoms, Å": ["Ni -5.0729 -2.5071 -1.7332", "Ni -2.5949 -0.8357 -4.5198", "Ni -0.039 -0.8357 -3.8401", "Ni -2.517 -2.5071 -1.0535", "Si -4.1978 -2.5071 -5.1098", "Si -3.47 -0.8357 -2.3232", "Si -0.914 -0.8357 -0.4635", "Si -1.6419 -2.5071 -3.2501"], "supercell, in primitive vectors": [[-3, 2, 0], [-3, -2, 0], [3, 0, 2]]}, "W on the Ni site": {"place in the crystal, Å": [-5.073, -2.507, -1.733], "nearest atoms, from there": ["W 0.061 0 -0.15", "Si -0.985 1.644 1.349", "Si -0.985 -1.644 1.349", "Si 0.883 0 2.205", "Si -1.775 0 -1.64", "Si 1.704 -1.756 -0.631", "Si 1.704 1.756 -0.631", "Ni -2.612 0 0.63", "Ni 2.643 0 0.647", "Ni -0.074 1.765 -2.178", "Ni -0.074 -1.765 -2.178", "Ni -0.007 -3.235 0.015", "Ni -0.007 3.235 0.015", "Si 0.87 0 -3.302", "Si 3.462 0 -1.555", "Ni -0.079 -1.678 3.518", "Ni -0.079 1.678 3.518", "Si -3.533 1.689 -0.614", "Si -3.533 -1.689 -0.614", "Si -1.701 3.328 -1.51", "Si -1.701 -3.328 -1.51", "Si 0.887 3.326 2.212", "Si 0.887 -3.326 2.212", "Ni 2.485 1.663 2.801", "Ni 2.485 -1.663 2.801", "Ni 2.506 -1.696 -2.803", "Ni 2.506 1.696 -2.803"]}, "W on the Si site": {"place in the crystal, Å": [-4.198, -2.507, -5.11], "nearest atoms, from there": ["W -0.113 0 0.32", "Ni 1.695 0 -1.448", "Ni -0.844 0 -2.119", "Ni 1.678 -1.768 0.541", "Ni 1.678 1.768 0.541", "Ni -1.064 1.93 1.348", "Ni -1.064 -1.93 1.348", "Si -1.795 -1.704 -0.899", "Si -1.795 1.704 -0.899", "Si 2.49 0 1.749", "Si -2.571 0 1.808", "Si 0.713 -1.689 2.709", "Si 0.713 1.689 2.709", "Si 0.729 1.668 -2.738", "Si 0.729 -1.668 -2.738", "Si 0.021 -3.361 -0.044", "Si 0.021 3.361 -0.044", "Ni -0.852 0 3.278", "Ni -3.409 0 -1.491", "Si 3.326 1.688 -0.958", "Si 3.326 -1.688 -0.958", "Ni -3.536 1.708 0.596", "Ni -3.536 -1.708 0.596", "Ni 1.706 3.374 -1.54", "Ni 1.706 -3.374 -1.54", "Ni -0.869 3.383 -2.212", "Ni -0.869 -3.383 -2.212"]}}, "run_times": ["r²SCAN relaxation of the perfect crystal in our DFT code (8 atoms): 19 s on 8 vCPUs (AMD EPYC).", "r²SCAN relaxations from several starts, without symmetry, in our DFT code, 2 runs (64 atoms): 302 to 645 s each on 16 vCPUs (AMD EPYC).", "r²SCAN search for lower electronic states in our DFT code, 2 runs (64 atoms): 321 to 374 s each on 16 vCPUs (AMD EPYC).", "PBEsol stresses of the perfect crystal, for its volume, in our DFT code (8 atoms): 35 s on 8 vCPUs (AMD EPYC).", "PBEsol search for lower electronic states in our DFT code, 2 runs (64 atoms): 119 to 195 s each on 16 vCPUs (AMD EPYC).", "RPBE stresses of the perfect crystal, for its volume, in our DFT code (8 atoms): 35 s on 8 vCPUs (AMD EPYC).", "RPBE search for lower electronic states in our DFT code, 2 runs (64 atoms): 141 to 196 s each on 16 vCPUs (AMD EPYC).", "r²SCAN relaxation in our DFT code, 2 runs (192 atoms): 277 to 339 s each on 16 vCPUs (AMD EPYC).", "r²SCAN residual resistivity in our DFT code, 6 runs (64 to 192 atoms): 86 to 418 s each on 16 vCPUs (AMD EPYC).", "PBEsol residual resistivity in our DFT code, 2 runs (192 atoms): 198 to 201 s each on 16 vCPUs (AMD EPYC).", "RPBE residual resistivity in our DFT code, 2 runs (192 atoms): 233 to 325 s each on 16 vCPUs (AMD EPYC).", "LAK stresses of the perfect crystal, for its volume, in our DFT code (8 atoms): 39 s on 8 vCPUs (AMD EPYC).", "LAK residual resistivity in our DFT code, 2 runs (192 atoms): 289 to 599 s each on 16 vCPUs (AMD EPYC, Intel Xeon).", "r²SCAN+SOC residual resistivity in our DFT code, 2 runs (64 atoms): 484 to 765 s each on 16 vCPUs (AMD EPYC).", "r²SCAN single point on the perfect supercell in our DFT code, 2 runs (64 to 192 atoms): 13 to 29 s each on 16 vCPUs (AMD EPYC).", "PBEsol single point on the perfect supercell in our DFT code (192 atoms): 24 s on 16 vCPUs (AMD EPYC).", "RPBE single point on the perfect supercell in our DFT code (192 atoms): 25 s on 16 vCPUs (AMD EPYC).", "r²SCAN stresses of the perfect crystal, for its volume, in our DFT code (8 atoms): 59 s on 8 vCPUs (AMD EPYC)."]}